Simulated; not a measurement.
{"formula": "Li4Cr3Ti3Sn2O16", "space_group": "Cm", "property": "magnetic ground state among collinear orders", "method": {"name": "r²SCAN+U (U = 1 eV on Cr and 1.4 eV on Ti)", "program": "dft", "known_error": "On oxides and halides with a U in our tests, it told rightly whether a magnet has a net moment or is an antiferromagnet in 158 of 184, missed measured ordered moments by 0.3 μB on average, and gave an order to 10 of 11 that really have none. Its competing phases and elements may have used any of our builds. Put on one zero, their energies agreed within 0.13 meV per atom in nine of ten, but about one magnetic run in fifty ended in another state."}, "notes": ["The moments are spins alone, and a site's is that within a sphere whose radius is about 0.4 of its atom's shortest bond.", "A label such as Cr1 counts that element's sites, in the structure's order.", "The values with spin–orbit coupling rest on a further run, with no atom moved and the spins started along c. All the others leave it out.", "In our tests on oxides, the gap in r²SCAN with a U missed measured ones by 0.5 eV on average, and was about as often too wide as too narrow."], "caution": "Some of these results are doubtful; see the notes after them.", "values": {"magnetic_order": "ferrimagnetic", "kind_of_order_is_decided_in_this_method": false, "net_moment_μB_per_formula_unit": 2.0, "magnetisation_T": 0.08, "site_moments_μB": {"Cr1": 2.38, "Cr2": [2.41, -2.41], "Ti2": -0.35}, "with_spin_orbit": {"sizes_of_spin_moments_μB": {"Cr": 2.4, "Ti": {"from": 0.0, "to": 0.35}}, "net_spin_moment_μB_per_formula_unit": 2.0}, "without_it_on_the_same_k_points": {"sizes_of_spin_moments_μB": {"Cr": 2.4, "Ti": {"from": 0.0, "to": 0.35}}, "net_spin_moment_μB_per_formula_unit": 2.0}, "list_of_orders": [{"order": "the ground state's order (spins opposed in none of the Ti2–Ti2 pairs at 2.80 Å, all of the Cr1–Ti2 pairs at 2.90 Å and all of the Cr2–Cr2 pairs at 2.90 Å)", "energy_meV_per_magnetic_atom": -11.6}, {"order": "spins opposed in none of the Ti2–Ti2 pairs at 2.80 Å, all of the Cr1–Ti2 pairs at 2.90 Å, none of the Cr2–Cr2 pairs at 2.90 Å and none of the Cr1–Cr2 pairs at 5.13 Å", "energy_meV_per_magnetic_atom": -7.3}, {"order": "spins opposed in none of the Ti2–Ti2 pairs at 2.80 Å, all of the Cr1–Ti2 pairs at 2.90 Å, none of the Cr2–Cr2 pairs at 2.90 Å and all of the Cr1–Cr2 pairs at 5.13 Å", "energy_meV_per_magnetic_atom": -7.2}, {"order": "parallel spins", "energy_meV_per_magnetic_atom": 0}, {"order": "spins opposed in all of the Ti2–Ti2 pairs at 2.80 Å, half of the Cr1–Ti2 pairs at 2.90 Å and all of the Cr2–Cr2 pairs at 2.90 Å", "energy_meV_per_magnetic_atom": 54}]}, "structure": {"cell": {"a": 10.234, "b": 5.882, "c": 9.685, "beta": 90.45}, "sites": [["Li", "2a", 0, 0, 0], ["Li", "2a", 0.0002, 0, 0.5001], ["Li", "2a", 0.3341, 0, 0.4036], ["Li", "2a", 0.6673, 0, 0.9073], ["Cr", "2a", 0.1685, 0, 0.7218], ["Cr", "4b", 0.0846, 0.2556, 0.2215], ["Ti", "2a", 0.8305, 0, 0.2234], ["Ti", "4b", 0.4167, 0.2378, 0.7219], ["Sn", "2a", 0.328, 0, 1.0007], ["Sn", "2a", 0.666, 0, 0.4972], ["O", "2a", 0.1573, 0, 0.1068], ["O", "2a", 0.3287, 0, 0.6105], ["O", "2a", 0.4813, 0, 0.8543], ["O", "2a", 0.5182, 0, 0.3457], ["O", "2a", 0.6707, 0, 0.1144], ["O", "2a", 0.8368, 0, 0.6071], ["O", "2a", 0.9986, 0, 0.3162], ["O", "2a", 1.0006, 0, 0.8155], ["O", "4b", 0.0785, 0.2438, 0.6072], ["O", "4b", 0.2431, 0.2769, 0.344], ["O", "4b", 0.2593, 0.2242, 0.845], ["O", "4b", 0.4159, 0.2595, 0.1095]], "relaxed_in": "r²SCAN+U (U = 1 eV on Cr and 1.4 eV on Ti)", "starting_structure": "a calculated one from the Materials Project"}, "ground_state": {"method": "r²SCAN+U", "program": "dft", "energy_above_hull_meV_per_atom": 21}, "notes_on_the_results": {"notes": ["By their coarse meshes of k-points, the list's energies can be several meV off.", "The magnetic order is undecided, since the lowest states are too close to rank with confidence. One of them has opposed spins and no net moment, and the values are for another. Spins are parallel out to 2.80 Å, and opposed in all of the Cr2–Cr2 pairs at 2.88 Å and in all of the Cr1–Ti2 pairs at 2.90 Å.", "No state is clearly lower than this one, of those found from 27 collinear starts. The list's distances and energies, per magnetic atom, are from rougher runs with fewer k-points, on the structure relaxed from parallel spins. With the two compared states relaxed and with the full k-points, this state lies 12.8 meV per magnetic atom below parallel spins. The list leaves out further states, from −6.8 up. The atoms that count as magnetic here are all of the Cr and 2/3 of the Ti."]}}